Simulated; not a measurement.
{"material": "amorphous Sn₇₅In₁₆Zn₉ oxide", "nominal_atomic_percent": {"In": 5.65, "O": 64.66, "Sn": 26.5, "Zn": 3.18}, "how_its_cells_were_made": "The learned potential PET-MAD-S 1.6 cooled 6 melts of about 100 atoms (starting temperature 3300 to 3800 K) at 73 to 83 K/ps, with its pressure corrected to DFT's, to 45% of their starting temperature, and then to 300 K in a few ps. VASP, in r²SCAN+rVV10 without spin, then relaxed each glass's atoms and volume at 0 K. Springs kept the hot anions from pairing. So fast a quench leaves more disorder than a real glass has, and the composition may really crystallise or unmix.", "cell": "Number 6 of 6. One cell's values scatter about the glass's.", "atoms_in_the_cell": {"In": 6, "O": 64, "Sn": 26, "Zn": 3}, "structure": {"method": "A learned potential's quench, last relaxed in r²SCAN+rVV10 by our DFT code.", "cubic_cell_side_angstrom": 10.816, "positions_angstrom": {"In": [[9.99, 1.22, 0.57], [7.0, 4.76, 3.93], [0.25, 9.9, 3.56], [1.68, 4.5, 7.74], [8.33, 1.76, 3.63], [5.9, 9.41, 8.22]], "O": [[8.73, 6.07, 4.24], [4.75, 7.93, 9.34], [4.9, 3.14, 6.13], [5.35, 5.24, 7.92], [6.89, 8.24, 1.48], [2.32, 9.43, 4.84], [2.78, 4.47, 5.93], [6.85, 0.19, 3.09], [2.28, 8.59, 10.06], [1.36, 4.4, 0.95], [8.63, 6.07, 7.26], [7.61, 3.06, 5.08], [9.48, 8.37, 6.67], [0.22, 2.61, 9.74], [1.56, 1.54, 1.94], [7.98, 10.05, 8.48], [0.47, 5.97, 6.35], [5.31, 1.94, 0.34], [3.03, 0.39, 10.47], [7.31, 3.16, 2.43], [7.35, 6.87, 9.59], [9.93, 3.09, 1.44], [6.0, 0.99, 8.16], [5.71, 10.07, 10.22], [4.2, 10.18, 1.86], [10.54, 10.69, 5.39], [8.11, 10.63, 0.45], [4.98, 8.6, 4.17], [10.78, 3.43, 6.93], [1.66, 9.44, 2.12], [2.64, 6.87, 3.7], [5.0, 0.52, 5.51], [2.36, 1.57, 4.93], [2.47, 4.08, 3.17], [7.61, 3.31, 7.69], [7.65, 0.51, 5.68], [0.09, 7.89, 4.27], [6.31, 5.5, 2.0], [8.02, 8.86, 4.2], [1.25, 8.14, 7.4], [10.8, 10.38, 10.53], [9.57, 0.34, 2.65], [0.35, 5.49, 9.09], [9.2, 5.86, 1.16], [0.13, 5.03, 3.47], [1.82, 0.91, 7.36], [6.14, 4.39, 10.23], [9.8, 8.57, 1.91], [0.92, 6.86, 1.4], [10.14, 7.92, 9.79], [2.99, 3.23, 8.88], [6.72, 8.81, 6.42], [6.48, 6.05, 5.6], [2.89, 5.92, 8.88], [4.84, 4.76, 4.09], [3.75, 7.54, 1.4], [8.43, 1.89, 9.99], [3.49, 7.08, 6.38], [9.84, 1.12, 7.44], [4.47, 2.35, 2.74], [10.48, 2.57, 4.34], [3.96, 4.63, 0.79], [3.84, 9.63, 7.56], [8.89, 4.43, 9.58]], "Sn": [[3.16, 0.0, 6.13], [3.65, 3.13, 4.49], [4.22, 4.62, 9.57], [2.63, 5.76, 1.92], [3.04, 7.84, 8.28], [7.99, 7.35, 5.67], [8.98, 10.28, 6.75], [4.06, 9.17, 0.06], [0.73, 3.25, 2.65], [6.48, 2.05, 6.51], [1.65, 7.38, 5.45], [6.72, 0.93, 10.08], [5.69, 3.62, 1.41], [3.47, 1.2, 1.4], [10.46, 4.59, 10.8], [4.61, 5.43, 6.02], [0.48, 1.65, 6.0], [10.16, 6.71, 2.79], [6.27, 9.94, 4.72], [0.66, 8.65, 0.44], [7.33, 6.54, 0.68], [8.05, 9.64, 2.2], [9.42, 2.77, 8.48], [10.37, 7.0, 8.0], [3.38, 8.69, 3.07], [7.29, 5.16, 8.55]], "Zn": [[2.01, 1.53, 9.27], [10.26, 4.64, 5.26], [9.06, 9.51, 9.91]]}}, "density": {"method": "The volume that VASP's r²SCAN+rVV10 gave after the learned potential's quench.", "known_error": "It was 4% from the measured density (root mean square) in 45 oxide glasses and dense films.", "g_per_cm3": 6.56}, "thermal_conductivity": {"method": "Calculated by the harmonic theory of Allen and Feldman, in r²SCAN+rVV10 without spin, by our plane-wave PAW DFT code. That relaxed the cell's atoms again at its volume, to 0.003 eV/Å, and found its force constants by perturbation theory, at 500 eV and Γ. They were interpolated to 4×4×4 wavevectors, with the long-ranged forces of the Born charges. A mode's diffusivity sums its couplings to the others by the heat flux, and we gave that sum's delta function a Gaussian's standard deviation of 1.1 meV, which is four spacings of the lower half of the modes. The modes have Bose–Einstein statistics, and the structure is frozen at every temperature. Anharmonicity, the long free paths of sound waves, any electrons' heat and a film's interfaces are left out.", "known_error": "It usually reads low, and it failed its check on films. For about 55 bulk oxide glasses at room temperature, it gave a median 0.8 of the measured value, and 0.65 to 1.1 for eight in ten. About a quarter of those were measured as diffusivities, which we multiplied by our own heat capacities. For 19 oxide and nitride films the median was 0.8 too, but that range was 0.5 to 1.6, and it predicted the changes between one laboratory's films no better than assuming none. In–Zn and In–Ga–Zn oxides read 0.45 to 0.75, and no oxide of Hf or Zr could be checked. Other temperatures are nearly unchecked, and the cold values can be much lower still, as Si₃N₄'s was at 100 K.", "at_300_k_w_per_m_k": 0.808, "along_x_y_and_z_at_300_k_w_per_m_k": [0.786, 0.787, 0.851], "by_temperature_w_per_m_k": {"100 K": 0.429, "150 K": 0.578, "200 K": 0.683, "250 K": 0.757, "300 K": 0.808, "400 K": 0.871, "500 K": 0.906, "600 K": 0.926}}, "dielectric_response": {"method": "Perturbation theory in r²SCAN+rVV10 by our DFT code, on a shifted 2×2×2 mesh, with the ions' part from the harmonic modes at Γ. One soft mode can dominate that part in a cell.", "known_error": "These weren't themselves checked against measurements. In 356 oxide cells both constants were a median 2% above those of a method in VASP, whose static constant erred by about 25% against measured oxides. That one was 1.6 to 1.8 times too high for five of nine films with much La or Zr, and only 0.4 to 0.6 of the four highest measured constants, those of Nb₂O₅, SrTa₂O₆, LaLuO₃ and a bismuth borate.", "electronic_dielectric_constant": 4.26, "static_dielectric_constant": 13.9, "mean_born_charges_e": {"In": 3.33, "O": -2.08, "Sn": 4.09, "Zn": 2.24}}, "run_times": ["r²SCAN+rVV10 relaxation, perturbation theory with a field and Allen–Feldman sums in our DFT code (99 atoms): 593 s on 16 vCPUs (AMD EPYC)."]}